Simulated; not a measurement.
{"property": "formation energy and charge levels of a defect in a 2D semiconductor or insulator", "host": "monolayer PtS₂ (1T)", "formula": "PtS2", "defect": "a vacancy on a site of Pt", "symbol": "v_Pt", "series": ["Atoms on a site of Pt, in monolayer PtS₂, with what is put in changing", "Monolayers with a vacancy on the site of a cation, with the host changing"], "method": "Plane-wave PAW DFT in our DFT code, on a free-standing monolayer that repeats only in its plane, with no symmetry and no vibrations. r²SCAN+rVV10 made 83 rough relaxations in a cell of 36 sites at one k-point, from different sites, remade bonds, random moves and net spins, and from the lowest neutral shapes among 120 relaxations in the learned potential PET-MAD and in another. r²SCAN+rVV10 relaxed the lowest few at each charge in the main cell of 75 sites at Γ, and HSE06, which has no dispersion here, relaxed the lowest few of those, and each charge's shape at the next. r²SCAN+rVV10 also tried HSE06's lowest. rev-vdW-DF2 relaxed only r²SCAN+rVV10's lowest, or failing that HSE06's. Each of these three functionals has its own lattice, which is held. Forces were brought under 0.025 eV/Å. The charges from −2 to +2 were tried. The screened hybrid is a single point on HSE06's structure. It is r²SCAN with a share of exact exchange that follows the sheet's calculated screening, from 7% at short range to 100% at long range. Spin–orbit coupling is only in the values that name it, which are single points with any moment along the normal. Each listed charge's lowest state in the main cell was tested by our DFT code's search for lower electronic states. A charged cell is corrected to a lone defect by our own form of the dielectric-slab correction (after Komsa and others, Phys. Rev. X 4, 031044), with r²SCAN+rVV10's static polarisabilities and the far atoms' potentials.", "lab_check_and_known_error": "This kind missed its lab check for levels, sites and ionisation energies, and passed it for the type of doping. The levels were measured by tunnelling in Mo and W dichalcogenides on substrates, while these sheets are free, and are themselves uncertain by 0.1 to 0.35 eV. With spin–orbit shifts added, HSE06's one-electron levels missed 21 measured depths by 0.30 eV on average (14% of the gap, against a mark of 10%), mostly by being shallower, and ordered 87% of clearly different pairs rightly. Its charge transition levels missed 12 by 0.29 eV (15%), the screened hybrid's by 0.27 (14%), and both ordered only 55% rightly. HSE06 had the measured type of doping in 24 of 26 cases, and the site, shape or spin in 10 of 14, some of them measured on thicker crystals, and two hosts' ionisation energies missed by 3% on average. Before doubtful measurements were set aside those were 25 of 29, 10 of 15 and, for three hosts, 6%. No formation energy was checked against a measurement. In r²SCAN+rVV10, and mostly in Mo and W dichalcogenides, a cell about twice as large moved formation energies and levels by 0.02 eV on average (under 1% of the mean energy or gap), though a shallow carrier's can move by 0.2. In that functional VASP repeated 49 formation energies to 0.02 eV on average (0.7% of their mean size), and 99 levels to under 0.01 eV (0.3% of the gap). In 59 cases from across this kind, a search with three times the starts found an HSE06 state that was over 0.1 eV lower (4% of a typical gap) at 10 of 195 charges, by up to 0.85 eV, though at none in a Mo or W dichalcogenide.", "definitions": "A defect counts as named while its guests stay near their sites and no other atom leaves its own by most of a bond. Other defects of the same atoms, such as swaps, weren't searched in full. Charge transition levels are thermodynamic, between the lowest shapes and spins found at each charge, and include the weakly screened energy of charging a sheet in vacuum. Of the band gaps, only the screened hybrid's and G₀W₀'s have that energy too, so a level just beyond another method's edge (a negative depth) can be inside a free sheet's gap. The screened hybrid's depths can be a few tenths of an eV too large, as its gap is mostly wider than G₀W₀'s and lacks spin–orbit coupling. A substrate or a dielectric would narrow the gap, and make donors and acceptors shallower. A carrier spreads over the cell if its mean weight on the outer half of the atoms is over 60% of that on all. A charge that is only such a carrier isn't counted, and a method that doesn't hold a charge has no value for its levels. A defect that is positive at mid-gap acts as a donor, and one that is negative as an acceptor, while a neutral one may still be a deep trap. There two charges are given where a level lies within 0.1 eV, and a neutral defect's spread carrier counts as given up. The screening length is 2π times the in-plane polarisability. One-electron levels are Kohn–Sham eigenvalues above that method's valence band, aligned by the far atoms with no charge correction. They're among the ten bands on either side of the last filled one, less those that spread over the cell. Without spin or spin–orbit coupling each holds two electrons. HSE06's solid reservoirs have r²SCAN+rVV10's cells, which are scaled to its own minimum unless they hold layers, chains or molecules. In a limit that is rich in one of the host's elements, the monolayer sets the other's, and no further compound is considered. A method in which the monolayer is unstable against its elements has no such limits. Heights count from the bent sheet, and nearest atoms are in Å from the defect's middle, with z along the normal. Moments are Hirshfeld's. A small v is a vacancy.", "notes": ["HSE06 suits metals poorly, so its formation energies that rest on metallic Pt are less sure, though the levels don't rest on that. In HSE06, r²SCAN+rVV10 and rev-vdW-DF2 that metal has a cohesion of about 4.9, 6.1 and 5.9 eV an atom.", "v_Pt(+2) has another spin within 0.05 eV in HSE06, so its spin is undecided.", "v_Pt(+2) has opposed moments in HSE06, which favours them, so it may be a broken-symmetry stand-in for the true spin state. Its largest moment is 0.8 μB there, and 0.6 in r²SCAN+rVV10.", "v_Pt(-2) fits the model of its charge poorly, so its correction is less sure."], "host_values": {"lattice_constants_Å": {"HSE06": [3.525], "r²SCAN+rVV10": [3.524], "rev-vdW-DF2": [3.551]}, "bonds_in_HSE06_Å": {"Pt–S": [2.38]}, "band_gap_eV": {"HSE06": 2.69, "screened hybrid": 3.16, "r²SCAN+rVV10": 2.06, "rev-vdW-DF2": 1.76, "r²SCAN+rVV10 with spin–orbit coupling": 2.02, "G₀W₀ from r²SCAN, on HSE06's structure": 3.03}, "valence_band_from_the_vacuum_eV": {"HSE06": -7.02, "screened hybrid": -7.26, "r²SCAN+rVV10": -6.68, "rev-vdW-DF2": -6.56, "r²SCAN+rVV10 with spin–orbit coupling": -6.6}, "static_screening_length_in_r²SCAN+rVV10_Å": 37.1, "carriers_trapped_by_the_perfect_sheet": {"about": "In the same cells and methods, the sheet with no defect was searched for a pair of holes or of electrons that traps itself, from joined atoms and broken bonds, and in HSE06 for a single carrier, from a few distortions. A positive depth means that they are lower trapped than in the band, and a negative one that the state is metastable. No barrier to trapping was calculated, and none of this was checked against a measurement.", "states": [{"carriers": "an electron", "structure_in_HSE06": "No bond is made or broken. The largest moment is 0.37 μB, on Pt.", "transition": "(0/-1)", "below_the_conduction_band_eV": {"HSE06": -0.29, "screened hybrid": 0.0}}, {"carriers": "a hole", "structure_in_HSE06": "No bond is made or broken. The largest moment is 0.27 μB, on S.", "transition": "(+1/0)", "above_the_valence_band_eV": {"HSE06": -0.38}}]}, "formation_energy_eV_per_formula_unit": {"HSE06": -1.43, "r²SCAN+rVV10": -1.1, "rev-vdW-DF2": -0.99}}, "formation_energy_when_neutral_eV": {"from fcc Pt": {"HSE06": 4.44, "r²SCAN+rVV10": 4.16, "rev-vdW-DF2": 3.8}, "Pt-rich": {"HSE06": 4.44, "r²SCAN+rVV10": 4.16, "rev-vdW-DF2": 3.8}, "S-rich": {"HSE06": 3.01, "r²SCAN+rVV10": 3.06, "rev-vdW-DF2": 2.8}}, "charge_with_the_Fermi_level_at_mid_gap": {"HSE06": "0", "screened hybrid": "0", "r²SCAN+rVV10": "0", "rev-vdW-DF2": "0"}, "charges_stable_within_the_gap": {"HSE06": [1, 0, -1], "screened hybrid": [1, 0, -1]}, "charge_transition_levels": [{"transition": "(+2/+1)", "from_the_vacuum_eV": {"HSE06": -7.4, "screened hybrid": -7.44, "r²SCAN+rVV10": -7.45, "rev-vdW-DF2": -7.43, "r²SCAN+rVV10 with spin–orbit coupling": -7.44}, "above_the_valence_band_eV": {"HSE06": -0.38, "screened hybrid": -0.17, "r²SCAN+rVV10": -0.77, "rev-vdW-DF2": -0.87, "r²SCAN+rVV10 with spin–orbit coupling": -0.85}, "below_the_conduction_band_eV": {"HSE06": 3.07, "screened hybrid": 3.33, "r²SCAN+rVV10": 2.83, "rev-vdW-DF2": 2.63, "r²SCAN+rVV10 with spin–orbit coupling": 2.86}, "notes_on_the_results": {"caution": ["In HSE06 the perfect sheet's own level for trapped holes is deeper than this one or within 0.2 eV of it, so in this step the defect holds them little better, if at all."]}}, {"transition": "(+1/0)", "from_the_vacuum_eV": {"HSE06": -6.52, "screened hybrid": -6.44, "r²SCAN+rVV10": -6.33, "rev-vdW-DF2": -6.31, "r²SCAN+rVV10 with spin–orbit coupling": -6.33}, "above_the_valence_band_eV": {"HSE06": 0.5, "screened hybrid": 0.83, "r²SCAN+rVV10": 0.35, "rev-vdW-DF2": 0.25, "r²SCAN+rVV10 with spin–orbit coupling": 0.27}, "below_the_conduction_band_eV": {"HSE06": 2.19, "screened hybrid": 2.33, "r²SCAN+rVV10": 1.71, "rev-vdW-DF2": 1.51, "r²SCAN+rVV10 with spin–orbit coupling": 1.75}}, {"transition": "(0/-1)", "from_the_vacuum_eV": {"HSE06": -4.72, "screened hybrid": -4.84, "r²SCAN+rVV10": -4.86, "rev-vdW-DF2": -4.91, "r²SCAN+rVV10 with spin–orbit coupling": -4.89}, "above_the_valence_band_eV": {"HSE06": 2.3, "screened hybrid": 2.42, "r²SCAN+rVV10": 1.82, "rev-vdW-DF2": 1.65, "r²SCAN+rVV10 with spin–orbit coupling": 1.71}, "below_the_conduction_band_eV": {"HSE06": 0.39, "screened hybrid": 0.74, "r²SCAN+rVV10": 0.25, "rev-vdW-DF2": 0.11, "r²SCAN+rVV10 with spin–orbit coupling": 0.3}}, {"transition": "(-1/-2)", "from_the_vacuum_eV": {"HSE06": -4.05, "screened hybrid": -4.06, "r²SCAN+rVV10": -4.05, "rev-vdW-DF2": -4.1, "r²SCAN+rVV10 with spin–orbit coupling": -4.05}, "above_the_valence_band_eV": {"HSE06": 2.96, "screened hybrid": 3.2, "r²SCAN+rVV10": 2.63, "rev-vdW-DF2": 2.47, "r²SCAN+rVV10 with spin–orbit coupling": 2.55}, "below_the_conduction_band_eV": {"HSE06": -0.27, "screened hybrid": -0.04, "r²SCAN+rVV10": -0.57, "rev-vdW-DF2": -0.71, "r²SCAN+rVV10 with spin–orbit coupling": -0.54}, "notes_on_the_results": {"caution": ["In HSE06 and the screened hybrid the perfect sheet's own level for trapped electrons is deeper than this one or within 0.2 eV of it, so in this step the defect holds them little better, if at all."]}}], "agreement_of_the_methods": "HSE06, r²SCAN+rVV10 and rev-vdW-DF2 agree on the sign of the formation energy from the elements, and span 0.64 eV, or 14% of the largest. HSE06, screened hybrid, r²SCAN+rVV10 and rev-vdW-DF2 agree on its charge at mid-gap. From the vacuum, the 4 functionals' (+2/+1) levels span 0.05 eV, or 2% of HSE06's gap. From the vacuum, the 4 functionals' (+1/0) levels span 0.21 eV, or 8% of HSE06's gap. From the vacuum, the 4 functionals' (0/-1) levels span 0.19 eV, or 7% of HSE06's gap. From the vacuum, the 4 functionals' (-1/-2) levels span 0.05 eV, or 2% of HSE06's gap.", "states": [{"charge": 2, "method": "HSE06", "net_spin_μB": 0, "structure": "A site of Pt is empty, and around it S–S is 2.11 (×2), 3.17 (×2), 3.38 (×4) and 3.55 (×4) Å, against 3.19 and 3.53 Å in the perfect sheet. Of the host's atoms, these have drawn together: S–S from 3.19 to 2.11 Å (×2). The sheet bends by 0.3 Å across the cell.", "largest_moments_μB": ["S 0.75", "S -0.75", "Pt -0.06", "Pt 0.06", "Pt 0.06", "Pt -0.06"], "one_electron_levels_in_the_gap_eV": {"HSE06": ["1.09: up, empty, 86% on S, 14% on Pt", "2.08: up, empty, 68% on S, 32% on Pt", "2.40: up, empty, 63% on S, 37% on Pt", "2.56: up, empty, 62% on S, 38% on Pt", "1.09: down, empty, 86% on S, 14% on Pt", "2.08: down, empty, 68% on S, 32% on Pt", "2.40: down, empty, 63% on S, 37% on Pt", "2.56: down, empty, 62% on S, 38% on Pt"], "r²SCAN+rVV10 with spin–orbit coupling": ["0.40 (×2): empty", "1.41 (×2): empty", "1.72 (×2): empty", "1.88 (×2): empty"]}, "charge_correction_eV": 3.21, "nearest_atoms": ["S -1.41 -1.02 0.77", "S 0.18 1.73 0.77", "S 1.41 1.02 -0.78", "S -0.18 -1.73 -0.78", "S 2.00 -1.16 1.72", "S -2.01 1.16 -1.74", "Pt 3.42 0.04 0.29", "Pt -1.68 2.98 -0.29", "Pt 1.68 -2.98 0.29", "Pt -3.42 -0.04 -0.29", "Pt 1.84 3.19 0.00"], "next_states_found": [{"higher_by_eV": {"HSE06": 0.02}, "net_spin_μB": 2, "structure": "A site of Pt is empty, and around it S–S is 2.11 (×2), 3.18 (×2), 3.38 (×4) and 3.56 (×4) Å, against 3.19 and 3.53 Å in the perfect sheet. Of the host's atoms, these have drawn together: S–S from 3.19 to 2.11 Å (×2). The sheet bends by 0.3 Å across the cell."}]}, {"charge": 1, "method": "HSE06", "net_spin_μB": 1, "structure": "A site of Pt is empty, and around it S–S is 2.10 (×2), 3.16 (×2), 3.35 (×4) and 3.51 (×4) Å, against 3.19 and 3.53 Å in the perfect sheet. Of the host's atoms, these have drawn together: S–S from 3.19 to 2.10 Å (×2). The sheet bends by 0.3 Å across the cell.", "largest_moments_μB": ["S 0.40", "S 0.37"], "one_electron_levels_in_the_gap_eV": {"HSE06": ["2.18: up, empty, 68% on S, 32% on Pt", "2.52: up, empty, 63% on S, 37% on Pt", "2.63: up, empty, 61% on S, 39% on Pt", "0.62: down, filled, 84% on S, 16% on Pt", "1.04: down, empty, 87% on S, 13% on Pt", "2.20: down, empty, 68% on S, 32% on Pt", "2.53: down, empty, 63% on S, 37% on Pt", "2.64: down, empty, 61% on S, 39% on Pt"], "r²SCAN+rVV10 with spin–orbit coupling": ["0.32: filled", "0.59: empty", "1.48 (×2): empty", "1.81 (×2): empty", "1.94 (×2): empty"]}, "charge_correction_eV": 0.8, "nearest_atoms": ["S 0.18 1.72 0.78", "S -1.40 -1.02 0.78", "S 1.40 1.02 -0.78", "S -0.18 -1.72 -0.78", "S 1.99 -1.15 1.70", "S -1.99 1.15 -1.70", "Pt -1.67 2.98 -0.26", "Pt 1.67 -2.98 0.26", "Pt 3.42 0.04 0.26", "Pt -3.42 -0.04 -0.26", "Pt 1.84 3.18 0.00", "Pt -1.84 -3.18 0.00"]}, {"charge": 0, "method": "HSE06", "net_spin_μB": 0, "structure": "A site of Pt is empty, and around it S–S is 2.10 (×2), 3.17 (×2), 3.38 (×4) and 3.58 (×4) Å, against 3.19 and 3.53 Å in the perfect sheet. Of the host's atoms, these have drawn together: S–S from 3.19 to 2.10 Å (×2). The sheet bends by 0.3 Å across the cell.", "one_electron_levels_in_the_gap_eV": {"HSE06": ["0.03 (×2): filled, 80% on S, 20% on Pt", "0.47: filled, 84% on S, 16% on Pt", "0.74: filled, 87% on S, 13% on Pt", "2.30: empty, 68% on S, 32% on Pt"], "r²SCAN+rVV10 with spin–orbit coupling": ["0.02 (×2): filled", "0.48 (×2): filled", "0.72 (×2): filled", "1.58 (×2): empty", "1.88 (×2): empty"]}, "nearest_atoms": ["S 1.41 1.02 -0.77", "S -1.41 -1.02 0.77", "S -0.17 -1.73 -0.77", "S 0.18 1.73 0.77", "S -2.04 1.18 -1.73", "S 2.04 -1.18 1.73", "Pt 1.67 -2.98 0.26", "Pt -3.42 -0.04 -0.26", "Pt -1.67 2.98 -0.26", "Pt 3.42 0.04 0.26", "Pt -1.84 -3.18 0.00", "Pt 1.84 3.19 0.00"]}, {"charge": -1, "method": "HSE06", "net_spin_μB": 1, "structure": "A site of Pt is empty, and around it S–S is 2.08, 2.78, 3.27 (×2), 3.35 (×2), 3.41 (×2), 3.55 (×2) and 3.79 (×2) Å, against 3.19 and 3.53 Å in the perfect sheet. Of the host's atoms, these have drawn together: S–S from 3.19 to 2.08 Å. The sheet bends by 0.2 Å across the cell.", "largest_moments_μB": ["S 0.40", "S 0.40"], "one_electron_levels_in_the_gap_eV": {"HSE06": ["0.05: up, filled, 75% on S, 25% on Pt", "0.11: up, filled, 85% on S, 15% on Pt", "0.60: up, filled, 85% on S, 15% on Pt", "0.66: up, filled, 90% on S, 10% on Pt", "1.01: up, filled, 84% on S, 16% on Pt", "2.52: up, empty, 64% on S, 36% on Pt", "0.02 (×2): down, filled, 83% on S, 17% on Pt", "0.07: down, filled, 76% on S, 24% on Pt", "0.44: down, filled, 78% on S, 22% on Pt", "0.65: down, filled, 86% on S, 14% on Pt", "0.92: down, filled, 88% on S, 12% on Pt", "2.25: down, empty, 80% on S, 20% on Pt", "2.55: down, empty, 64% on S, 36% on Pt"], "r²SCAN+rVV10 with spin–orbit coupling": ["0.07 (×2): filled", "0.22: filled", "0.51 (×2): filled", "0.59: filled", "0.65: filled", "0.84: filled", "0.95: filled", "1.42: empty", "1.81 (×2): empty"]}, "charge_correction_eV": 0.81, "nearest_atoms": ["S -1.37 -0.99 0.78", "S -0.17 -1.69 -0.78", "S 0.01 1.97 0.99", "S 1.70 0.99 -0.99", "S -2.02 1.22 -1.66", "S 2.06 -1.14 1.66", "Pt 1.69 -2.96 0.22", "Pt -3.41 -0.02 -0.22", "Pt -1.72 3.04 -0.19", "Pt 3.49 0.03 0.19", "Pt 1.79 3.10 0.00", "Pt -1.82 -3.16 0.00"], "next_states_found": [{"higher_by_eV": {"HSE06": 0.18}, "net_spin_μB": 1, "structure": "A site of Pt is empty, and around it S–S is 2.15 (×2), 3.04 (×2), 3.34 (×4) and 3.61 (×4) Å, against 3.19 and 3.53 Å in the perfect sheet. Of the host's atoms, these have drawn together: S–S from 3.19 to 2.15 Å (×2). The sheet bends by 0.3 Å across the cell."}, {"higher_by_eV": {"HSE06": 0.82}, "net_spin_μB": 3, "structure": "A site of Pt is empty, and around it S–S is 3.20, 3.25, 3.42 (×2), 3.44 (×2), 3.55 (×2), 3.83 (×2) and 3.85 (×2) Å, against 3.19 and 3.53 Å in the perfect sheet."}]}, {"charge": -2, "method": "HSE06", "net_spin_μB": 0, "structure": "A site of Pt is empty, and around it S–S is 2.08, 3.29 (×3), 3.37 (×2), 3.50 (×4) and 3.91 (×2) Å, against 3.19 and 3.53 Å in the perfect sheet. Of the host's atoms, these have drawn together: S–S from 3.19 to 2.08 Å. The sheet bends by 0.2 Å across the cell.", "one_electron_levels_in_the_gap_eV": {"HSE06": ["0.08: filled, 80% on S, 20% on Pt", "0.12 (×2): filled, 80% on S, 20% on Pt", "0.21: filled, 84% on S, 16% on Pt", "0.76: filled, 83% on S, 17% on Pt", "0.97: filled, 90% on S, 10% on Pt", "1.15: filled, 80% on S, 20% on Pt", "1.41: filled, 83% on S, 17% on Pt", "2.52: empty, 63% on S, 37% on Pt"], "r²SCAN+rVV10 with spin–orbit coupling": ["0.09 (×4): filled", "0.17 (×2): filled", "0.77 (×2): filled", "0.89 (×2): filled", "1.05 (×2): filled", "1.32 (×2): filled", "1.84 (×2): empty"]}, "charge_correction_eV": 3.28, "nearest_atoms": ["S -0.15 -1.63 -0.78", "S -1.34 -0.95 0.78", "S -0.08 2.15 1.19", "S 1.90 1.01 -1.19", "S -1.98 1.24 -1.59", "S 2.06 -1.10 1.59", "Pt -3.40 0.00 -0.19", "Pt 1.70 -2.94 0.19", "Pt 1.74 3.02 0.00", "Pt -1.77 3.08 -0.14", "Pt 3.55 0.01 0.14", "Pt -1.80 -3.12 0.00"], "next_states_found": [{"higher_by_eV": {"HSE06": 0.58}, "net_spin_μB": 2, "structure": "A site of Pt is empty, and around it S–S is 3.45 (×6) and 3.85 (×6) Å, against 3.19 and 3.53 Å in the perfect sheet."}]}], "lowest_neutral_shapes_of_the_search": [{"method": "r²SCAN+rVV10, roughly, in the small cell", "above_the_lowest_eV": 0.0, "net_spin_μB": 0, "structure": "A site of Pt is empty, and around it S–S is 2.12 (×2), 3.12 (×2), 3.37 (×4) and 3.56 (×4) Å, against 3.22 and 3.52 Å in the perfect sheet. Of the host's atoms, these have drawn together: S–S from 3.22 to 2.12 Å (×2). The sheet bends by 0.2 Å across the cell."}, {"method": "r²SCAN+rVV10, roughly, in the small cell", "above_the_lowest_eV": 0.88, "net_spin_μB": 0, "structure": "A site of Pt is empty, and around it S–S is 2.15 (×2), 3.06 (×2), 3.08, 3.10, 3.15, 3.34, 3.44, 3.55, 3.64 and 3.66 Å, against 3.22 and 3.52 Å in the perfect sheet. Of the host's atoms, these have drawn together: S–S from 3.22 to 2.14 Å and S–S from 3.22 to 2.15 Å. The sheet bends by 0.2 Å across the cell."}, {"method": "r²SCAN+rVV10, roughly, in the small cell", "above_the_lowest_eV": 1.35, "net_spin_μB": 0, "structure": "One S lies 0.21 Å outwards and 0.96 Å sideways from a site of S, with 1 S at 2.10 Å and 1 Pt at 2.46 Å. From it, that site's other neighbours are 1 Pt at 3.37 Å. A site of Pt is empty, and around it S–S is 2.14, 3.30 (×2), 3.32, 3.40, 3.46, 3.62 and 4.12 Å, against 3.22 and 3.52 Å in the perfect sheet. Those two sites are 2.38 Å apart. Of the host's atoms, these have drawn together: S–S from 3.22 to 2.14 Å. The sheet bends by 0.2 Å across the cell."}, {"method": "r²SCAN+rVV10, roughly, in the small cell", "above_the_lowest_eV": 1.38, "net_spin_μB": 0, "structure": "A site of Pt is empty, and around it S–S is 3.50 (×6), 3.84 (×2) and 3.87 (×4) Å, against 3.22 and 3.52 Å in the perfect sheet."}], "run_times": ["r²SCAN+rVV10 single point in our DFT code (36 atoms): 13 s on 4 vCPUs (AMD EPYC).", "r²SCAN+rVV10 rough relaxations of the search, up to eight in turn, in our DFT code, 18 runs (35 atoms): 24 to 960 s each on 4 vCPUs (AMD EPYC, Intel Xeon).", "relaxations with a learned potential, and not DFT (35 atoms): 3 s on one shared H100.", "relaxations with the learned potential PET-MAD, and not DFT (35 atoms): 71 s on 16 vCPUs (Intel Xeon).", "r²SCAN+rVV10 single point in our DFT code, 7 runs (74 to 75 atoms): 23 to 60 s each on 16 vCPUs (AMD EPYC).", "r²SCAN+rVV10 relaxation in our DFT code, 9 runs (74 atoms): 51 to 108 s each on 16 vCPUs (AMD EPYC, Intel Xeon).", "HSE06 single point in our DFT code (75 atoms): 12 s on one H200.", "HSE06 relaxation in our DFT code, 14 runs (74 atoms): 9 to 18 s each on one H200.", "HSE06 search for a lower electronic state in our DFT code, 5 runs (74 atoms): 17 to 29 s each on one H200.", "r²SCAN+rVV10 search for a lower electronic state in our DFT code, 6 runs (74 atoms): 94 to 282 s each on 16 vCPUs (AMD EPYC).", "screened hybrid single point in our DFT code (75 atoms): 20 s on one H200.", "screened hybrid single point with a search for a lower electronic state in our DFT code, 5 runs (74 atoms): 27 to 79 s each on one H200.", "rev-vdW-DF2 single point in our DFT code (75 atoms): 12 s on 16 vCPUs (AMD EPYC).", "rev-vdW-DF2 relaxation with a search for a lower electronic state in our DFT code, 5 runs (74 atoms): 37 to 103 s each on 16 vCPUs (AMD EPYC).", "r²SCAN+rVV10 spin–orbit single point in our DFT code (75 atoms): 12 s on one H200.", "r²SCAN+rVV10 spin–orbit single point with a search for a lower electronic state in our DFT code (74 atoms): 26 s on one H100.", "r²SCAN+rVV10 spin–orbit single point with a search for a lower electronic state in our DFT code, 4 runs (74 atoms): 12 to 20 s each on one H200."]}